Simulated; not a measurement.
{"formula": "Cd2OS", "space_group": "Cm", "property": "second-order optical susceptibility", "method": {"name": "r²SCAN perturbation theory to third order, for the electrons at low frequency with the ions held", "program": "The DFT code, with our own scripts for the figures over directions", "known_error": "The error of these figures isn't known, since our tests against measurement counted no such run."}, "notes": ["The response has local fields but no excitons, and keeps r²SCAN's own gap, which is about 0.6 eV on its k-mesh, though a mesh can miss the band edges.", "The remaining notes are on the crystal's structure and ground state.", "The gap of an oxide of Zn, Cd, In or tetravalent Sn in r²SCAN is often half the real one."], "caution": "Some of these results are doubtful; see the notes after them.", "structure": {"cell": {"a": 12.881, "b": 3.899, "c": 6.564, "beta": 102.65}, "sites": [["Cd", "2a", 0, 0, 0], ["Cd", "2a", 0.2127, 0, 0.697], ["Cd", "2a", 0.4479, 0, 0.4121], ["Cd", "2a", 0.7349, 0, 0.1439], ["O", "2a", 0.1714, 0, 0.003], ["O", "2a", 0.9079, 0, 0.2484], ["S", "2a", 0.4148, 0, 0.7768], ["S", "2a", 0.6493, 0, 0.4601]], "relaxed_in": "r²SCAN", "starting_structure": "a calculated one from the Alexandria database"}, "values": {"powder_d_pm_per_V": null, "largest_d_with_pump_and_harmonic_polarised_alike_pm_per_V": null}, "ground_state": {"method": "r²SCAN", "program": "dft", "energy_above_hull_meV_per_atom": 82, "magnetic_order": "none"}, "notes_on_the_results": {"notes": ["This run failed a check, so its figures are only in these notes, as calculated, and aren't given as values. In r²SCAN the least direct gap is only 0.56 eV, under our limit of 0.7 eV, below which a response of third order depends strongly on the gap, and may not be converged.", "d = χ⁽²⁾/2 in pm/V, with x along a, y along b and z normal to both: d₃₂ = +36.4, d₁₁ = −16.2, d₁₃ = +16.1, d₁₂ = +10.6, d₃₁ = −10.3, d₃₃ = −8.28, and symmetry gives the rest.", "Kurtz and Perry's root mean square over orientations, as for a powder, is 26.7 pm/V. With the pump and its harmonic polarised alike, d reaches 44.5 pm/V, at θ = 57° from z and φ = 76° from x.", "The electrons' refractive index at low frequency is 2.461 for light polarised at θ = 75° from z and φ = 180° from x; 2.484 at θ = 15° from z and φ = 0° from x; 2.502 along b (x lies along a, and z is normal to a and b). Miller's ratio, the powder's d over the cube of the mean susceptibility of 5.16, is 0.194 pm/V. The run bounds its own numerical error at 0.08 pm/V in an entry of d.", "The remaining notes are on the crystal's structure and ground state.", "Another structure of this formula, one from Alexandria in space group I-42d, lies 10 meV per atom below the crystal."]}, "run_times": {"this_property": ["r²SCAN DFPT Raman tensors and χ⁽²⁾ with their ground state (8 atoms, 144 k-points, 847-point k-mesh for the density and further k-points of its own for the field's response): 23 min on 16 vCPUs (Intel Xeon)."]}}